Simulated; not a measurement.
{"formula": "Ta2ZnAl", "space_group": "Amm2", "property": "Bader charges", "method": {"name": "r²SCAN, with Bader's analysis of the density", "program": "our DFT code", "known_error": "In our tests on over 100 crystals, our DFT code's and VASP's mean charges of an element differed by 0.01 e in the median, and by about 0.3 e at most, in perchlorates, where our DFT code's match a calculation with all the electrons."}, "notes": ["Sites are numbered by element in the order of the structure's list, and are given only where an element's atoms differ by 0.05 e or more.", "A Bader charge is not an oxidation state: in a salt it's usually smaller, and in an alloy it also counts how the atoms share the space.", "Our own script averages the atoms' charges, and gives any maximum of the density on a bond between two like atoms of a non-metal or metalloid to those atoms.", "Electrons between the atoms, as in an electride, count as an atom's unless the density has a maximum there.", "The values leave out spin–orbit coupling."], "structure": {"cell": {"a": 4.114, "b": 2.979, "c": 10.582}, "sites": [["Ta", "2a", 0, 0, 0], ["Ta", "2b", 0.5, 0, 0.3461], ["Zn", "2a", 0, 0, 0.74], ["Al", "2b", 0.5, 0, 0.608]], "relaxed_in": "r²SCAN", "starting_structure": "a calculated one from the Alexandria database"}, "values": {"mean_charges_e": {"Ta": 0.33, "Zn": -1.01, "Al": 0.36}, "charges_of_unlike_sites_e": {"Ta1": 0.26, "Ta2": 0.39}, "mean_basin_volumes_Å3": {"Ta": 17.8, "Zn": 16.8, "Al": 12.5}}, "ground_state": {"method": "r²SCAN", "program": "our DFT code", "energy_above_hull_meV_per_atom": 113, "magnetic_order": "none"}, "run_times": {"this_property": ["Our DFT code, r²SCAN single point with Bader charges (4 atoms, 3,600 k-points): 34 s on 4 vCPUs (AMD EPYC)."]}}